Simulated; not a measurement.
{"formula": "(H3O)Cl·H2O", "space_group": "P2_1/c", "property": "band gap", "method": {"name": "HSE06, without phonons or spin–orbit coupling, but for the values that name the coupling", "program": "dft", "known_error": "In our tests on crystals of molecules or rare-gas atoms, HSE06's gap was 2 to 4.6 eV narrower than our G₀W₀'s and 3.8 narrower than one measured band gap, though 0.3 above one edge of absorption."}, "values": {"band_gap_eV": 6.75, "gap_type": "direct", "valence_top_at": "Γ", "conduction_bottom_at": "Γ", "least_direct_gap_eV": 6.75, "band_gap_with_spin_orbit_eV": 6.74}, "structure": {"cell": {"a": 3.848, "b": 11.877, "c": 6.743, "beta": 100.82}, "sites": [["O", "4e", 0.079, 0.1243, 0.0238], ["O", "4e", 0.1734, 0.5552, 0.1971], ["H", "4e", 0.0483, 0.5955, 0.3522], ["H", "4e", 0.1028, 0.6468, 0.5961], ["H", "4e", 0.23, 0.1915, 0.0675], ["H", "4e", 0.2577, 0.6017, 0.0959], ["H", "4e", 0.2775, 0.0198, 0.6942], ["Cl", "4e", 0.4584, 0.6744, 0.8473]], "relaxed_in": "r²SCAN+rVV10", "starting_structure": "a measured one from the Crystallography Open Database"}, "ground_state": {"method": "r²SCAN+rVV10", "program": "dft", "energy_above_hull_meV_per_atom": 2, "band_gap_eV": 5.81, "magnetic_order": "none"}, "notes_on_the_results": {"notes": ["The gap with spin–orbit coupling is HSE06's, less the 0.01 eV that the coupling takes from the gap in r²SCAN on this structure."]}, "run_times": {"this_property": ["HSE06 single point with band energies (32 atoms, 20 k-points, bands at 6 k-points): 18 s on 16 vCPUs (AMD EPYC).", "r²SCAN single point (32 atoms, 30 k-points): 10 s on 4 vCPUs (AMD EPYC).", "r²SCAN single point (32 atoms, 140 k-points): 10 s on 16 vCPUs (AMD EPYC).", "r²SCAN single point with band energies (32 atoms, 30 k-points, bands at 88 k-points): 8 s on 16 vCPUs (AMD EPYC).", "r²SCAN single point with band energies (32 atoms, 30 k-points, bands at 5 k-points): 10 s on 4 vCPUs (AMD EPYC).", "r²SCAN+SOC single point with band energies (32 atoms, 30 k-points, with a search for the band edges over many further k-points): 16 s on 16 vCPUs (AMD EPYC).", "Together these used 15 vCPU-minutes.", "Of these, the runs added for a study of the band edges with spin–orbit coupling (methods run: r²SCAN, r²SCAN+SOC) used 10 vCPU-minutes.", "A calculation may also rest on runs that weren't added for it."]}}